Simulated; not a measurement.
{"formula": "MgCoIn4", "space_group": "Pmma", "property": "plasma frequency and Fermi velocity", "method": {"name": "r²SCAN", "program": "The DFT code and BoltzTraP2 26.3.1", "known_error": "In our tests on 28 metals, its plasma frequencies missed the measured ones by 13% in the median and were mostly too high, most of all in the magnets Fe and FeSn, at 1.7 and 2.6 times the measured."}, "notes": ["BoltzTraP2 interpolated the bands from 360 irreducible k-points. The sums over the Fermi surface are at 300 K, without spin–orbit coupling. The plasma frequency is Drude's, unscreened. All electrons are taken to have one mean free path λ, which isn't calculated. Correlations that make electrons heavier are left out.", "These are the figures of the magnetic order that is given, and can change much with that order.", "The remaining notes are on the crystal's structure and ground state.", "r²SCAN puts the magnetic metals Cr, Fe and Co too low in energy beside many of their compounds, so one that has been made can seem unstable, most of all where that element is among its competing phases."], "caution": "The crystal's structure or ground state is in some doubt; see the notes after the results.", "structure": {"cell": {"a": 8.75, "b": 4.102, "c": 7.085}, "sites": [["Mg", "2e", 0.25, 0, 0.4334], ["Co", "2e", 0.25, 0, 0.8092], ["In", "2a", 0, 0, 0], ["In", "2f", 0.25, 0.5, 0.0877], ["In", "4j", 0.0726, 0.5, 0.6845]], "relaxed_in": "r²SCAN", "starting_structure": "a guess, made by putting other elements into a known structure and scaling its cell"}, "values": {"plasma_frequency_eV": 3.62, "rms_fermi_velocity_1e5_m_per_s": 5.46, "resistivity_times_mean_free_path_1e-16_ohm_m2": 22.8, "lowest_plasma_frequency_eV": 3.0, "highest_plasma_frequency_eV": 4.41, "resistivity_times_mean_free_path_along_best_axis_1e-16_ohm_m2": 15.4, "resistivity_times_mean_free_path_along_worst_axis_1e-16_ohm_m2": 35.9}, "ground_state": {"method": "r²SCAN", "program": "dft", "energy_above_hull_meV_per_atom": 61, "magnetic_order": "antiferromagnetic", "kind_of_order_is_decided_in_this_method": false}, "notes_on_the_results": {"notes": ["The plasma frequency is 4.41 eV along b, 3.28 along c and 3.00 along a, with a root mean square of 3.62.", "The resistivity times λ is 15.4 × 10⁻¹⁶ Ω m² along b, 25.8 along c and 35.9 along a, with a harmonic mean of 22.8.", "The remaining notes are on the crystal's structure and ground state.", "The magnetic order is undecided, since the lowest states are too close to rank with confidence. Only some starts reach its moments, and DFT often gives such a metal moments that the real one lacks, so this one's may not be real."]}, "run_times": {"this_property": ["r²SCAN single point with band energies, 5 runs (12 atoms, 320 k-points, spin-polarised): from 2.9 min (bands at 60 k-points) to 4.3 min (bands at 320 k-points) on 16 vCPUs, summing to 18 min.", "BoltzTraP2, band interpolation and Boltzmann transport, 3 runs (12 atoms, 14 bands): from 7 s (360 irreducible k-points) to 9 s (156 irreducible k-points) on 4 vCPUs (AMD EPYC), summing to 24 s.", "Together these used 4.8 vCPU-hours."]}}